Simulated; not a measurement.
{"property": "capture of carriers at a defect's level", "host": "3C-SiC", "formula": "SiC", "space_group": "F-43m", "defect": "Mg on a site of Si", "symbol": "Mg_Si", "level": "(+1/0)", "series": ["Capture at the levels of Mg_Si in 3C-SiC", "Capture at the (+1/0) level of Mg_Si in 3C-SiC, alone and with a neighbouring defect", "Capture at the (+1/0) level of defects on a site of Si in 3C-SiC", "Capture at the (+1/0) level of Mg on a group-IV site, in several hosts"], "method": "Every value is calculated by DFT, and not measured, in our plane-wave PAW DFT code. Each is under its method's name: the screened hybrid HSE06; DD-r²SCAN, which is r²SCAN with a share of 1/ε∞ = 0.153 of unscreened exact exchange; the middle-range hybrid HISS; or plain r²SCAN, whose gap is too narrow. The cell has 216 sites, on r²SCAN's lattice, with a shifted 2×2×2 k-mesh and smooth cutoffs centred on 390 eV (HSE06, DD-r²SCAN, HISS and r²SCAN). Each charge's start came from a search of many sites, shapes and spins in r²SCAN and HSE06. HSE06 relaxed those starts. To find two states that a downhill path joins, one charge's structure is then given the other charge and relaxed. Each method relaxed both states at those spins, and followed each along the line through the minima, with closed shells kept unpolarised. Lower electronic states were searched for at both minima's structures, and not at the other points. The points take a looser SCF tolerance than the default, which moved a test's energy by under 0.2 meV. Where the carrier leaves its orbital on the defect, the difference of the two curves is extended as a straight line. Levels have Kumagai and Oba's correction (Phys. Rev. B 89, 195205), and count from that method's own band edges. The ions beyond the cell are added, as a second vibration that a point charge displaces, to the relaxation energies, Huang–Rhys factors, light, barriers and cross-sections. Cross-sections follow Alkauskas, Yan and Van de Walle (Phys. Rev. B 90, 075202), on each method's anharmonic curves. All take HSE06's electron–phonon coupling with the bands within 26 meV of the edge, uncorrected for the cell's charge, and a point charge's Sommerfeld factor at HSE06's harmonic mean mass. That analysis is by our own code. There is no spin–orbit coupling, dispersion term, vibrational entropy or narrowing of the gap by vibrations.", "lab_check": {"result": "This kind missed most of the marks that were set before it was compared with measurements. Only its levels passed. The figures are HSE06's, mostly for Si, Ge and GaN, and no gate oxide or silicon nitride was checked.", "levels": "Passed in HSE06 and DD-r²SCAN, and missed in the other two. 55 of 57 were found, and missed by 0.13 eV on average (10% of the gap), and by up to 0.67. DD-r²SCAN's missed by 0.13, HISS's by 0.18 and r²SCAN's by 0.28. Differences within a host missed by 0.14 eV, which is 90% of their mean size, though those over 0.2 eV had the right sign in 93% of pairs. The only three in oxides (Ga₂O₃ and ZnO) were all about 0.4 eV too shallow (34 to 71% of their depth). HSE06's gaps of GaN and AlN are 8% too narrow, and the other hybrids' 5 to 16% too wide. Oxides' gaps may be further off.", "relaxation_energies": "Missed. 20 were too large by 0.17 eV on average (53% of the measured mean), as an offset and not a factor, and the other hybrids' were larger still. In GaN about 0.07 eV of that comes from how the measured ones are defined. Changes within a host were good to 28%, and those over 0.1 eV had the right sign in 96% of pairs. Ten phonon energies were 37% too low, largely as they leave out the ions beyond the cell.", "light": "Missed. All 16 energies were too low, by 0.45 eV on average (17%; DD-r²SCAN's missed by 12% and HISS's by 11%) and by up to 1.3 in ZnO, though changes over 0.2 eV within a host all had the right sign. Ten widths in GaN were within 11% on average, but their order was unreliable.", "cross_sections": "Missed badly. 30 of 44 got a value. The 16 that release under three times their relaxation energy were off by a median factor of 10, and by up to 10⁵. The other 14 were off by a median factor of about 6,000, and by up to 10¹⁰ or more, nearly all too low, as were all 7 at attractive centres.", "barriers": "Missed. The cross-sections' own had a value for only 11, which missed by 0.02 eV on average, or as much as their size. Of the 16 classical barriers on the curves, 8 were under 0.1 eV, and the rest were 0.12 to 2.3 eV. So a high barrier or a small cross-section here doesn't show that the real capture is slow."}, "known_error": "A random sample, of 69 levels of 25 defects, was repeated in HSE06 in a cell about twice as large, at one k-point. In gaps over 2 eV the levels moved by 0.3% of the gap on average, the relaxation energies by 1.5% of their mean and the barriers by 5% of theirs. In narrower gaps those were 1.3%, 7% and 27%, the last mostly in a few cases. Cross-sections typically moved under twofold, but at worst by over 10⁵ (in Ge). By the later, fuller set of those repeats, about one in nine distances between the minima, and one in seven Huang–Rhys factors, moved by 10% or more. Searching 26 crossings in all coordinates changed their barriers by about 20% of their mean, and lowered 5 by over 0.1 eV. In a small cell, VASP's HSE06 repeated 172 sums of the two relaxation energies to 0.3% of their mean in the wider gaps, and to 0.5% in the narrower. In one more it ended in another electronic state, and was 55% higher. A barrier that rests on an extended curve is rough. Searching 47 defects again, with three times the random moves, found a state that was over 0.1 eV lower at 5 of their 154 stable charges (3%), all in oxides.", "definitions": "Q is the mass-weighted distance along the straight line from the higher charge's minimum (x = 0) to the lower's (x = 1). A charge's relaxation energy is its energy at the other's structure above its own minimum. Its phonon energy is from the cell's curvature along Q about that minimum, and its Huang–Rhys factor counts the phonons in its relaxation. A barrier on the curves is the least classical energy at which the two states meet, with the carrier at its band's edge. Tunnelling or a crossing off the line can make a real activation energy far lower, and a repulsive centre's field adds to it. Marcus's is (released − λ)²/4λ, for the mean relaxation energy λ, where the two are within twofold. A capture is inverted if it releases more than the final charge's relaxation energy. Light's energies are vertical ones, between the level and that band's edge. They're given where they lie in the gap and both charges keep the carrier on the defect, and don't show that it glows. A width is at half height, for a Gaussian. It takes one vibration along the line for all those in the cell, and so is narrower than they would give wherever soft and stiff ones both take part. A cross-section is for direct capture by many phonons alone, into one final structure, and is the coefficient over √(3kT/m), with the density-of-states mass. It leaves out capture through excited or hydrogen-like states, other vibrations, Auger capture and light, so a real one can be far larger. The carrier is taken to be in its band, though many oxides trap holes by themselves. A host's atom between the sites, with an empty site beside it, has sometimes just swung aside by about 1 Å, with its bonds whole. A small v is a vacancy.", "notes_with_values_in_HSE06_unless_they_name_another_method": ["Some of these results are doubtful; see the notes after them."], "band_gap_eV": {"HSE06": 2.23, "DD-r²SCAN": 2.6, "HISS": 2.75, "r²SCAN": 1.72}, "level_above_valence_band_eV": {"HSE06": 0.47, "DD-r²SCAN": 0.6, "HISS": 0.68, "r²SCAN": 0.19}, "distance_between_the_minima_u½Å": {"HSE06": 0.77, "DD-r²SCAN": 0.8, "HISS": 0.9, "r²SCAN": 0.64}, "longest_move_of_an_atom_Å": {"HSE06": 0.06, "DD-r²SCAN": 0.06, "HISS": 0.07, "r²SCAN": 0.05}, "part_of_each_relaxation_energy_from_ions_beyond_the_cell_eV": 0.08, "states": [{"charge": 1, "net_spin_μB": 3, "structure_in_HSE06": "One Mg lies on a 4-fold site of Si, with 4 C at 2.13 Å.", "relaxation_energy_eV": {"HSE06": 0.31, "DD-r²SCAN": 0.33, "HISS": 0.41, "r²SCAN": 0.23}, "phonon_energy_meV": {"HSE06": 57, "DD-r²SCAN": 57, "HISS": 58, "r²SCAN": 56}, "Huang_Rhys_factor": {"HSE06": 4.7, "DD-r²SCAN": 5.0, "HISS": 6.3, "r²SCAN": 3.3}}, {"charge": 0, "net_spin_μB": 2, "structure_in_HSE06": "One Mg lies on a 4-fold site of Si, with 4 C at 2.06 to 2.16 Å.", "relaxation_energy_eV": {"HSE06": 0.35, "DD-r²SCAN": 0.37, "HISS": 0.46, "r²SCAN": 0.19}, "phonon_energy_meV": {"HSE06": 62, "DD-r²SCAN": 63, "HISS": 66, "r²SCAN": 62}, "Huang_Rhys_factor": {"HSE06": 4.9, "DD-r²SCAN": 5.3, "HISS": 6.4, "r²SCAN": 2.5}}], "electron_capture": {"reaction": "Mg_Si(+1) + e⁻ → Mg_Si(0)", "centre": "attractive", "energy_released_eV": {"HSE06": 1.75, "DD-r²SCAN": 2.0, "HISS": 2.07, "r²SCAN": 1.53}, "barrier_rests_on_an_extended_curve_in": "HSE06, DD-r²SCAN, HISS and r²SCAN", "Marcus's_barrier_eV": {"HSE06": 1.54, "DD-r²SCAN": 1.93, "HISS": 1.54, "r²SCAN": 2.06}, "emitted_light_eV": {"HSE06": 1.41, "DD-r²SCAN": 1.62, "HISS": 1.61, "r²SCAN": 1.34}, "its_width_at_0_K_eV": {"HSE06": 0.38, "DD-r²SCAN": 0.4, "r²SCAN": 0.26}, "absorbed_light_that_frees_the_carrier_eV": {"HSE06": 2.07, "DD-r²SCAN": 2.33, "HISS": 2.48}, "doubts_on_the_cross_section": "In HSE06 the capture releases over three times its relaxation energy, where one vibration gives far too little, and other routes usually take over. An attractive centre often captures much faster through its hydrogen-like states.", "direct_multiphonon_cross_section_at_300_K_cm²": {"HSE06": 6.3e-23, "DD-r²SCAN": 2.2e-24, "HISS": 2.5e-23}, "its_range_among_the_hybrids_in_decades": 1.5, "in_HSE06": {"coupling_eV_per_u½Å": 0.0068, "coupling_taken_at": "Mg_Si(0)", "Sommerfeld_factor_at_300_K": 8.8, "coefficient_at_300_K_cm³_per_s": 1.3e-15, "cross_section_cm²": {"150 K": 5.1e-23, "450 K": 1.6e-22}, "its_activation_energy_near_300_K_eV": 0.04}}, "hole_capture": {"reaction": "Mg_Si(0) + h⁺ → Mg_Si(+1)", "centre": "neutral", "energy_released_eV": {"HSE06": 0.47, "DD-r²SCAN": 0.6, "HISS": 0.68, "r²SCAN": 0.19}, "barrier_rests_on_an_extended_curve_in": "HSE06 and DD-r²SCAN", "barrier_on_the_curves_eV": {"HSE06": 0.02, "DD-r²SCAN": 0.07, "HISS": 0.06, "r²SCAN": 0.0}, "Marcus's_barrier_eV": {"HSE06": 0.02, "DD-r²SCAN": 0.05, "HISS": 0.03, "r²SCAN": 0.0}, "emitted_light_eV": {"HSE06": 0.16, "DD-r²SCAN": 0.27, "HISS": 0.27}, "absorbed_light_that_frees_the_carrier_eV": {"HSE06": 0.82, "DD-r²SCAN": 0.98, "HISS": 1.14, "r²SCAN": 0.38}, "doubts_on_the_cross_section": "The coupling is that of one of several orbitals of nearly the same energy, so the carrier's own may differ.", "direct_multiphonon_cross_section_at_300_K_cm²": {"HSE06": 5.2e-15, "DD-r²SCAN": 2.8e-15, "HISS": 3.8e-15, "r²SCAN": 4.9e-15}, "its_range_among_the_hybrids_in_decades": 0.3, "in_HSE06": {"coupling_eV_per_u½Å": 0.043, "coupling_taken_at": "Mg_Si(+1)", "Sommerfeld_factor_at_300_K": 1.0, "coefficient_at_300_K_cm³_per_s": 4.6e-08, "cross_section_cm²": {"150 K": 7.1e-15, "450 K": 4.4e-15}, "its_activation_energy_near_300_K_eV": -0.01}}, "agreement_between_methods": {"the_level_lies": {"in the gap's lower half": "HSE06, DD-r²SCAN, HISS and r²SCAN"}, "the_lower_barrier_on_the_curves_is": {"the hole's": "HSE06, DD-r²SCAN, HISS and r²SCAN"}, "the_electron's_capture_is": {"inverted": "HSE06, DD-r²SCAN, HISS and r²SCAN"}, "the_hole's_capture_is": {"inverted": "HSE06, DD-r²SCAN and HISS", "not inverted": "r²SCAN"}, "range_of_λ_among_the_hybrids_as_percent_of_its_mean": 29}, "atoms_in_HSE06": {"orbital_that_takes_the_carrier": "By Löwdin's projections at x = 0.5 and one k-point, which can make like atoms differ, it has 35% on C2 (mostly p) and 26% on C1 (mostly p), and 7% on the half of the atoms that is furthest from the defect.", "bonds_and_near_distances_that_change_most_Å_from_+1_to_0": ["C2–Mg1 2.126 → 2.057", "C1–Mg1 2.126 → 2.058", "Si3–C2 1.863 → 1.821", "Si1–C1 1.863 → 1.821", "C3–Mg1 2.126 → 2.163", "C4–Mg1 2.126 → 2.163"], "columns": "atom | place at x = 0, in Å from the defect's middle | move to x = 1, in Å | moments at x = 0 and 1, in μB | Bader charges likewise", "nearest_atoms": ["Mg1 | 0.00 0.00 0.00 | 0.00 0.00 -0.02 | 0.18 0.12 | 1.60 1.61", "C1 | -1.23 1.23 -1.23 | 0.02 -0.02 0.05 | 0.39 0.10 | -2.51 -2.80", "C2 | 1.23 -1.23 -1.23 | -0.02 0.02 0.05 | 0.39 0.10 | -2.51 -2.81", "C3 | 1.23 1.23 1.23 | 0.01 0.01 0.02 | 0.39 0.44 | -2.51 -2.46", "C4 | -1.23 -1.23 1.23 | -0.01 -0.01 0.02 | 0.39 0.44 | -2.51 -2.46", "Si1 | -2.21 2.21 0.01 | 0.01 -0.01 -0.04 | 0.03 0.01 | 2.86 2.87", "Si2 | 2.21 0.01 -2.21 | -0.02 -0.04 0.03 | 0.03 0.01 | 2.86 2.86", "Si3 | 2.21 -2.21 0.01 | -0.01 0.01 -0.04 | 0.03 0.01 | 2.86 2.87"]}, "curves_in_HSE06": {"columns": "x | Q in u½Å | the cell's energy in eV above its own minimum, of Mg_Si(+1) | of Mg_Si(0). Brackets mark a point that the curve leaves out, as one charge's electrons are changing their state there or before it, and a dash one that wasn't obtained.", "points": ["-3.31 | -2.54 | 2.598 | –", "-2.44 | -1.87 | 1.403 | –", "-1.60 | -1.23 | 0.603 | –", "-0.78 | -0.60 | 0.140 | (0.333)", "0.00 | 0.00 | 0.000 | 0.265", "0.25 | 0.19 | 0.014 | 0.150", "0.50 | 0.38 | 0.058 | 0.067", "0.75 | 0.58 | 0.131 | 0.017", "1.00 | 0.77 | 0.232 | 0.000", "1.72 | 1.32 | (0.676) | 0.146", "2.45 | 1.88 | (1.281) | 0.610", "3.18 | 2.44 | – | 1.408", "3.93 | 3.02 | – | 2.607"]}, "host_crystal": {"primitive_cell_Å": ["2.1783 -2.1783 0.0000", "-2.1783 0.0000 -2.1783", "2.1783 2.1783 0.0000"], "supercell_matrix": [[-3, 0, 3], [-3, 0, -3], [-3, -6, -3]], "nearest_image_Å": 13.1, "means_over_directions_in_r²SCAN": {"optical_permittivity": 6.55, "static_permittivity": 9.86, "mean_longitudinal_optical_phonon_meV": 121}, "masses_of_one_band_and_valley_in_HSE06": {"electron": {"density_of_states": 0.32, "harmonic_mean": 0.28}, "hole": {"density_of_states": 1.7, "harmonic_mean": 0.46}}}, "notes_on_the_results": {"notes_with_values_in_HSE06_unless_they_name_another_method": ["In HISS the carrier changes its orbital on the defect between the minima. The curves keep to one orbital, so barriers beyond that change are less sure."]}, "run_times": ["HSE06 relaxation and search for lower electronic states in our DFT code, 3 runs (216 atoms): 32 to 62 s each on one H100.", "HSE06 in our DFT code: both charges' relaxations, the points of both curves, and the searches for lower electronic states (216 atoms): 327 s on one H100.", "HSE06 relaxation of the perfect supercell, and band edges in the primitive cell, in our DFT code (216 atoms): 14 s on one H200.", "HSE06 electron–phonon couplings with the band edges in our DFT code (216 atoms): 179 s on one H100.", "DD-r²SCAN in our DFT code: both charges' relaxations, the points of both curves, and the searches for lower electronic states (216 atoms): 361 s on one H100.", "DD-r²SCAN relaxation of the perfect supercell, and band edges in the primitive cell, in our DFT code (216 atoms): 19 s on one H200.", "HISS in our DFT code: both charges' relaxations, the points of both curves, and the searches for lower electronic states (216 atoms): 347 s on one H100.", "HISS relaxation of the perfect supercell, and band edges in the primitive cell, in our DFT code (216 atoms): 27 s on one H200.", "r²SCAN in our DFT code: both charges' relaxations, the points of both curves, and the searches for lower electronic states (216 atoms): 1,578 s on 32 vCPUs (AMD EPYC 9755).", "r²SCAN relaxation of the perfect supercell, and band edges in the primitive cell, in our DFT code (216 atoms): 22 s on 32 vCPUs (AMD EPYC)."]}